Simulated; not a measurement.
{"material": "amorphous SiO₂/largely crystalline HfO₂ with an oxide layer of 75% Ce and 25% Ga", "family": "dipole layers between amorphous silica and largely crystalline hafnia", "design": {"dopant": "Ce", "codopant": "Ga", "share": 25}, "added_cations_1e14_per_cm2": {"Ce": 5.44, "Ga": 1.81}, "method": "Learned potentials made this structure. NEP89 quenched the two films, and PET-MAD relaxed them, and then, with every mass set to 25 u, melted the middle of the stack at 5000 K, held it at 3200 K for 4.5 ps, cooled it to 1400 K in 9 ps and then to 100 K, and relaxed it. r²SCAN at 500 eV (PAW, Γ point, dipole correction) then relaxed it for up to 12 steps, towards 0.12 eV/Å. Atoms tagged 0 stayed where the potentials put them, and those tagged 2 moved as one body. The undoped stacks' and crystalline oxides' values were calculated beforehand in the DFT code, with the same PAW files. A threshold shift is the vacuum step of a blank, which is the same stack with a layer of HfO₂, less this stack's.", "check_against_measurements": "This method missed its check: for six elements, differences between mean shifts were 0.32 V off, where 0.25 was allowed and predicting no change gives 0.44. That supports a large change's direction, and not its size. The other quantities are unchecked. No measured shift was compared for Ce. No measured shift was compared for Ga.", "limits": "There is no silicon channel, gate metal or fixed charge, and the layer was put at the interface by hand. The potentials have no explicit long-range electrostatics. PET-MAD's energies favour large dipoles more than r²SCAN's do, so it probably exaggerates differences between layers. The slab's free faces can set its gap. The melt's height is fixed by an assumed volume for each oxide, which the added thickness mostly repeats.", "note": "This is one small glass. Its step scatters from glass to glass by 0.6 to 1.2 V, depending on the layer, so only the mean of many is a prediction. A state's shares are as the DFT code divides it among the atoms, and another division would give other shares.", "zero_of_the_shifts": "The blank only adds HfO₂ to HfO₂, which should shift nothing, yet its vacuum step lies 0.26 ± 0.05 V from that of the stack with no layer, for an unknown cause. So the zero of these shifts is unsure by about that much, and those from the blank were mostly more negative than the measured ones.", "threshold_shift_of_all_cells_V": {"mean": -0.463, "standard_error": 0.065, "cells": 123, "mean_from_the_stack_with_no_layer": -0.201}, "r2SCAN": {"vacuum_step_hafnia_less_silica_eV": -0.693, "slab_gap_eV": 1.374, "highest_filled_state_shares": {"Si": 0.0, "O": 0.95, "Hf": 0.04, "Ce": 0.0, "Ga": 0.0}, "lowest_empty_state_shares": {"Si": 0.0, "O": 0.03, "Hf": 0.0, "Ce": 0.96, "Ga": 0.0}, "threshold_shift_V": -1.102, "largest_force_left_eV_per_angstrom": 0.085, "dopants": {"Ce": {"effective_coordination_number": 5.26, "oxygen_bond_angstrom": 2.24, "share_of_its_oxygens_on_Si": 0.23, "share_of_its_oxygens_on_Hf": 0.58}, "Ga": {"effective_coordination_number": 3.93, "oxygen_bond_angstrom": 1.843, "share_of_its_oxygens_on_Si": 0.12, "share_of_its_oxygens_on_Hf": 0.5}}, "Si_O_Si_bridges": 45, "oxygens_on_one_Si": 6, "O_O_bonds": 0}, "structure_from_the_learned_potentials": {"cell_angstrom": [10.5, 10.5, 29.0], "elements": "Si O O Si O O Si O O O O O O O O O O O Si Si O Si O O O O Si Si O O Si O O Si Si O Si O Si Si O O O O Si Si O O O O O O O Si Si O O O Si Si Si O O Si O O O Si O O O Si O O O O Hf O O O O Hf O O O O Hf O O O O O O Hf O Hf O O Hf O O O O Hf Hf Hf Hf Hf O Hf Hf Hf Hf O Hf Hf Hf O Hf O O O O Hf O Hf O O O O O O O O O O Hf O O Hf O Hf O O O O Ce O O O Ce O Ce Ce O O Ga O Ce Ga O O O O O O Ce", "tags": "00100110100011011001000010011011101100100111100001101101110010010111010111121121111211222212122221221222112121112122112211122111221212221122211211111111111111111111111", "positions_angstrom": [[9.808, 4.388, 6.003], [6.827, 3.411, 7.797], [9.923, 6.967, 12.112], [0.954, 9.727, 6.45], [6.502, 7.398, 5.454], [4.693, 6.666, 9.985], [2.948, 4.462, 9.085], [2.878, 5.903, 8.359], [8.652, 7.45, 9.785], [0.759, 0.532, 5.465], [5.803, 4.938, 6.006], [9.678, 7.114, 7.458], [4.841, 5.527, 12.32], [4.263, 1.18, 11.568], [9.866, 4.404, 7.618], [3.094, 8.412, 9.146], [9.336, 1.375, 11.849], [4.779, 7.23, 7.291], [6.358, 0.833, 6.438], [8.509, 0.146, 11.142], [8.28, 4.0, 5.609], [10.03, 7.358, 5.895], [0.396, 3.266, 5.51], [7.738, 0.859, 7.337], [6.346, 4.758, 10.22], [0.888, 8.255, 5.769], [6.811, 3.658, 6.2], [9.676, 8.299, 13.053], [2.414, 9.877, 11.209], [4.859, 0.7, 7.154], [0.06, 4.201, 9.052], [2.764, 7.281, 11.58], [6.87, 0.205, 11.365], [3.263, 0.778, 7.589], [5.885, 3.589, 9.148], [2.982, 4.755, 10.692], [3.914, 7.117, 8.634], [10.159, 9.804, 7.472], [5.872, 1.558, 11.443], [6.037, 6.415, 6.65], [4.265, 3.652, 8.616], [10.409, 3.47, 12.68], [6.042, 2.206, 9.96], [1.58, 3.723, 8.757], [3.784, 6.058, 11.229], [0.844, 1.93, 6.315], [7.196, 6.24, 7.808], [6.655, 10.052, 5.457], [10.175, 5.834, 5.328], [1.556, 1.81, 11.235], [0.014, 5.586, 9.893], [2.39, 1.992, 6.878], [0.686, 8.136, 10.169], [2.846, 0.892, 10.794], [7.415, 8.677, 5.852], [8.894, 9.346, 12.037], [9.98, 3.064, 10.041], [3.124, 0.959, 9.197], [9.21, 0.554, 7.984], [8.287, 7.394, 8.226], [0.052, 2.456, 11.452], [6.299, 2.237, 5.594], [8.869, 8.301, 5.207], [2.225, 8.435, 10.532], [10.222, 1.77, 7.515], [6.627, 7.223, 11.912], [6.728, 9.77, 15.217], [6.399, 5.607, 11.682], [7.6, 8.695, 7.494], [8.95, 0.232, 9.572], [2.43, 9.941, 7.118], [10.065, 7.004, 10.499], [2.723, 2.464, 19.682], [4.524, 8.026, 17.816], [6.329, 5.329, 20.129], [6.29, 8.889, 23.782], [4.531, 1.454, 19.656], [4.533, 0.013, 18.211], [2.792, 8.892, 23.784], [2.957, 4.858, 16.032], [8.027, 2.926, 18.156], [1.177, 6.582, 19.563], [1.464, 7.798, 17.907], [4.536, 6.486, 21.779], [7.943, 8.128, 17.721], [4.815, 2.799, 18.094], [4.535, 2.488, 23.355], [9.788, 6.45, 23.74], [1.038, 9.211, 21.97], [2.788, 3.637, 23.793], [0.589, 2.489, 18.02], [6.286, 1.196, 23.726], [2.834, 5.339, 20.002], [2.789, 10.326, 22.25], [1.03, 1.24, 21.77], [6.29, 10.327, 22.253], [4.534, 1.236, 21.77], [8.018, 5.487, 17.994], [9.79, 10.33, 22.256], [9.79, 8.894, 23.788], [9.748, 5.347, 20.108], [4.539, 9.209, 21.964], [8.039, 1.24, 21.774], [4.54, 7.742, 23.36], [9.727, 3.958, 18.587], [8.032, 1.398, 19.654], [1.036, 2.488, 23.36], [6.342, 4.011, 18.592], [6.283, 3.637, 23.783], [10.134, 8.728, 17.624], [8.1, 6.793, 19.586], [8.15, 6.693, 15.962], [8.041, 7.743, 23.361], [9.67, 10.201, 16.293], [6.286, 5.077, 22.259], [2.787, 5.078, 22.266], [4.548, 6.656, 19.606], [2.755, 0.024, 20.103], [1.039, 7.744, 23.365], [9.786, 1.198, 23.731], [9.734, 2.633, 20.078], [2.906, 7.868, 19.87], [6.216, 6.827, 15.27], [9.788, 5.08, 22.267], [8.042, 6.488, 21.778], [2.832, 9.303, 18.391], [9.672, 0.114, 20.088], [4.104, 8.346, 14.233], [8.039, 3.962, 21.973], [8.042, 9.211, 21.968], [10.049, 7.211, 16.314], [2.789, 6.449, 23.736], [2.743, 1.938, 16.612], [2.784, 1.195, 23.721], [1.038, 3.964, 21.978], [6.292, 6.447, 23.731], [6.22, 9.339, 18.382], [7.5, 0.354, 17.875], [4.534, 3.96, 21.968], [8.036, 2.491, 23.36], [9.786, 3.639, 23.792], [0.894, 1.284, 19.682], [6.33, 0.003, 20.098], [1.034, 6.491, 21.782], [7.52, 4.898, 12.574], [0.554, 3.311, 15.467], [1.01, 1.132, 16.085], [1.028, 10.346, 18.19], [8.857, 5.035, 15.212], [2.178, 9.72, 15.938], [8.314, 3.253, 13.622], [6.444, 2.381, 12.677], [6.279, 8.547, 13.598], [4.14, 6.654, 15.886], [6.312, 2.572, 20.043], [0.83, 5.171, 18.01], [2.182, 8.649, 14.45], [8.298, 1.898, 15.145], [0.705, 5.276, 15.353], [7.954, 0.368, 16.046], [9.881, 7.788, 19.47], [8.548, 7.875, 14.178], [0.569, 8.93, 13.567], [2.079, 6.855, 14.854], [4.827, 5.415, 17.982], [6.31, 7.837, 19.76], [2.795, 3.718, 17.875]]}, "structure_after_r2SCAN": {"cell_angstrom": [10.5, 10.5, 29.0], "elements": "Si O O Si O O Si O O O O O O O O O O O Si Si O Si O O O O Si Si O O Si O O Si Si O Si O Si Si O O O O Si Si O O O O O O O Si Si O O O Si Si Si O O Si O O O Si O O O Si O O O O Hf O O O O Hf O O O O Hf O O O O O O Hf O Hf O O Hf O O O O Hf Hf Hf Hf Hf O Hf Hf Hf Hf O Hf Hf Hf O Hf O O O O Hf O Hf O O O O O O O O O O Hf O O Hf O Hf O O O O Ce O O O Ce O Ce Ce O O Ga O Ce Ga O O O O O O Ce", "tags": "00100110100011011001000010011011101100100111100001101101110010010111010111121121111211222212122221221222112121112122112211122111221212221122211211111111111111111111111", "positions_angstrom": [[9.808, 4.388, 6.003], [6.827, 3.411, 7.797], [10.033, 6.904, 12.02], [0.954, 9.727, 6.45], [6.502, 7.398, 5.454], [4.692, 6.635, 9.973], [2.953, 4.461, 9.08], [2.878, 5.903, 8.359], [8.678, 7.428, 9.772], [0.759, 0.532, 5.465], [5.803, 4.938, 6.006], [9.678, 7.114, 7.458], [4.869, 5.476, 12.3], [4.292, 1.031, 11.528], [9.866, 4.404, 7.618], [3.14, 8.436, 9.13], [9.449, 1.381, 11.819], [4.779, 7.23, 7.291], [6.358, 0.833, 6.438], [8.595, 0.145, 11.132], [8.28, 4.0, 5.609], [10.03, 7.358, 5.895], [0.396, 3.266, 5.51], [7.738, 0.859, 7.337], [6.33, 4.661, 10.184], [0.888, 8.255, 5.769], [6.811, 3.658, 6.2], [9.781, 8.233, 12.946], [2.368, 9.849, 11.182], [4.859, 0.7, 7.154], [0.091, 4.176, 9.018], [2.743, 7.258, 11.521], [6.962, 0.207, 11.372], [3.263, 0.778, 7.589], [5.864, 3.519, 9.118], [2.989, 4.735, 10.69], [3.914, 7.117, 8.634], [10.159, 9.804, 7.472], [5.865, 1.485, 11.361], [6.037, 6.415, 6.65], [4.265, 3.652, 8.616], [10.535, 3.578, 12.546], [6.003, 2.091, 9.86], [1.607, 3.699, 8.725], [3.798, 6.038, 11.222], [0.844, 1.93, 6.315], [7.196, 6.24, 7.808], [6.655, 10.052, 5.457], [10.175, 5.834, 5.328], [1.631, 1.81, 11.226], [0.074, 5.559, 9.84], [2.39, 1.992, 6.878], [0.705, 8.12, 10.042], [2.865, 0.838, 10.771], [7.415, 8.677, 5.852], [9.037, 9.334, 11.955], [10.015, 3.026, 9.99], [3.128, 0.946, 9.186], [9.21, 0.554, 7.984], [8.287, 7.394, 8.226], [0.146, 2.486, 11.396], [6.299, 2.237, 5.594], [8.869, 8.301, 5.207], [2.22, 8.421, 10.473], [10.222, 1.77, 7.515], [6.712, 7.088, 11.703], [6.634, 9.187, 15.395], [6.441, 5.482, 11.628], [7.6, 8.695, 7.494], [8.976, 0.237, 9.562], [2.43, 9.941, 7.118], [10.113, 6.974, 10.415], [2.898, 1.825, 19.04], [4.61, 7.374, 17.126], [6.445, 4.704, 19.48], [6.428, 8.212, 23.122], [4.71, 0.807, 19.017], [4.666, -0.592, 17.547], [2.93, 8.215, 23.124], [3.052, 4.27, 15.35], [8.182, 2.357, 17.497], [1.318, 5.954, 18.926], [1.567, 7.207, 17.318], [4.674, 5.81, 21.12], [8.169, 7.571, 17.186], [4.975, 2.164, 17.456], [4.672, 1.812, 22.696], [9.926, 5.773, 23.081], [1.176, 8.534, 21.311], [2.926, 2.96, 23.134], [0.819, 1.895, 17.405], [6.424, 0.519, 23.067], [2.975, 4.673, 19.315], [2.926, 9.649, 21.591], [1.168, 0.564, 21.111], [6.428, 9.65, 21.594], [4.672, 0.559, 21.111], [8.097, 4.958, 17.377], [9.927, 9.654, 21.597], [9.928, 8.217, 23.129], [9.882, 4.686, 19.44], [4.677, 8.532, 21.305], [8.177, 0.563, 21.115], [4.678, 7.066, 22.701], [9.906, 3.341, 17.899], [8.206, 0.826, 19.072], [1.174, 1.812, 22.701], [6.483, 3.385, 17.955], [6.421, 2.96, 23.124], [10.288, 8.193, 17.118], [8.223, 6.198, 18.999], [8.286, 6.243, 15.553], [8.179, 7.066, 22.702], [9.811, 9.7, 15.761], [6.424, 4.4, 21.6], [2.925, 4.401, 21.607], [4.683, 6.037, 18.949], [2.908, -0.617, 19.453], [1.177, 7.068, 22.706], [9.924, 0.521, 23.072], [9.908, 2.018, 19.406], [3.055, 7.215, 19.23], [6.373, 6.409, 14.775], [9.926, 4.403, 21.608], [8.18, 5.812, 21.119], [2.981, 8.688, 17.715], [9.836, -0.529, 19.435], [4.275, 8.014, 13.755], [8.177, 3.286, 21.314], [8.18, 8.535, 21.309], [10.208, 6.723, 15.695], [2.926, 5.773, 23.077], [2.904, 1.414, 15.837], [2.922, 0.518, 23.062], [1.175, 3.287, 21.319], [6.429, 5.77, 23.072], [6.35, 8.767, 17.638], [7.745, -0.229, 17.417], [4.672, 3.283, 21.309], [8.174, 1.814, 22.701], [9.924, 2.963, 23.133], [1.071, 0.67, 19.055], [6.425, -0.62, 19.451], [1.172, 5.814, 21.123], [7.564, 4.791, 12.514], [0.531, 2.72, 15.006], [1.187, 0.538, 15.477], [1.176, 9.771, 17.572], [8.972, 4.494, 14.906], [2.487, 9.113, 15.578], [8.29, 2.992, 13.439], [6.321, 2.43, 12.534], [6.344, 8.335, 13.415], [4.29, 5.987, 15.28], [6.472, 1.976, 19.415], [0.988, 4.583, 17.335], [2.36, 8.16, 14.036], [8.12, 1.272, 14.56], [0.833, 4.682, 14.695], [8.094, -0.156, 15.624], [10.036, 7.15, 18.903], [8.591, 7.796, 13.973], [0.715, 8.828, 13.407], [2.264, 6.35, 14.23], [4.944, 4.784, 17.286], [6.417, 7.216, 19.027], [2.95, 3.108, 17.266]]}, "run_times": ["melt and quench of 2 cells with the learned potential PET-MAD, 64 runs (167 atoms): 2,063 to 5,001 s each on 4 vCPUs (AMD EPYC, Intel Xeon).", "r²SCAN relaxation, 128 runs (167 atoms): 434 to 13,799 s each on 16 vCPUs (AMD EPYC, Intel Xeon).", "HSE06 single point, 4 runs (167 atoms): 563 to 1,136 s each on 16 vCPUs (AMD EPYC, Intel Xeon)."]}